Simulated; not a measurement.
{"formula": "Cs2RbPuBr6", "space_group": "P2_1/c", "property": "magnetic ordering temperature, exchange couplings and magnons", "method": {"name": "r²SCAN+U (U = 1 eV on Pu) fit to collinear orders' energies, with a classical Monte Carlo", "program": "The DFT code and UppASD 6.0.2", "known_error": "Our tests had too few crystals with such spins to give its error."}, "notes": ["These values belong to the calculated collinear order, which may well not be the real one, and another order would have others.", "The couplings are from the energies of collinear orders, with the relaxed crystal held. 13 runs were made, in cells of up to 40 atoms. The k-meshes have 6 to 12 points.", "The remaining notes are on the crystal's structure and ground state.", "With spin–orbit coupling a gap in r²SCAN+U is usually too narrow, so it needn't be nearer the real one than the gap without.", "r²SCAN+U can choose the wrong magnetic order, or give one to a crystal that really has none."], "caution": "Some of these results are doubtful; see the notes after them.", "structure": {"cell": {"a": 8.231, "b": 8.819, "c": 14.587, "beta": 124.96}, "sites": [["Cs", "4e", 0.2757, 0.0729, 0.75], ["Rb", "2a", 0, 0, 0], ["Pu", "2d", 0.5, 0, 0.5], ["Br", "4e", 0.1732, 0.0299, 0.2694], ["Br", "4e", 0.2578, 0.6784, 0.0456], ["Br", "4e", 0.3805, 0.2232, 0.052]], "relaxed_in": "r²SCAN+U (U = 1 eV on Pu)", "starting_structure": "a calculated one from the Alexandria database"}, "values": {"curie_temperature_K": null}, "ground_state": {"method": "r²SCAN+U", "program": "dft", "energy_above_hull_meV_per_atom": 9, "magnetic_order": "ferromagnetic", "kind_of_order_is_decided_in_this_method": false}, "notes_on_the_results": {"notes": ["The fit is too poor for any of the figures below to be given as a value. Such a misfit comes from couplings of more than two spins, from orbitals that are filled differently in different orders, or from longer couplings than could be fitted.", "They are fitted to E = −Σ J e·e over pairs of unit vectors, so a positive J favours parallel spins. There are 4 couplings, out to 8.8 Å, which take in those of longer bonds. Of the couplings, 2 are too small to tell from none, and taken as none. The fit misses the energies by 0.00 meV per spin, where those energies span 0.02 meV per spin. The spins are Pu 5.0 μB, by the orders' net moments. Spin–orbit coupling is left out, and the functional describes the f moments of Pu badly, so what follows may be far from the truth.", "No coupling reaches 0.01 meV, so its spins are as good as free, and there are no values.", "The remaining notes are on the crystal's structure and ground state.", "The ground state's moments on plutonium are the spins alone, without the orbital moments that spin–orbit coupling brings. The real moments on plutonium, and their order, may be quite different, or they may vanish.", "The magnetic order is undecided, since the lowest states are too close to rank with confidence. The spins lie 8.2 Å or more apart and hardly couple, so they would be paramagnetic at all but the lowest temperatures."]}, "run_times": {"this_property": ["r²SCAN+U single point, 12 runs (spin-polarised): from 35 s (40 atoms, 9 k-points) to 2.2 min (40 atoms, 8 k-points) on 16 vCPUs, summing to 18 min.", "r²SCAN+U single point (20 atoms, 12 k-points, spin-polarised): 2.1 min on 4 vCPUs (Intel Xeon).", "Together these used 5.0 vCPU-hours."]}}